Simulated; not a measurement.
{"formula": "Ti6Nb5Pd", "space_group": "Immm", "property": "electric field gradients and quadrupole couplings", "method": {"name": "r²SCAN", "program": "our DFT code", "known_error": "In our tests on 74 crystals, none a known magnet or with a U, 83 quadrupole couplings lay typically 10% from the measured ones, but small ones can be far off, and in four salts with nearly degenerate d orbitals Fe's Mössbauer splittings were mostly 1.6 to 3 times too large."}, "notes": ["The gradients are for atoms at rest. Vzz is the tensor's principal value of largest size. A coupling is the size of eQVzz/h, for the isotope's tabulated quadrupole moment Q (Stone, IAEA, INDC(NDS)-0833, 2021). A site's number counts its element's sites in the structure's order.", "The gradient at Pd is what is left of large parts that cancel. In our repeats of gradients over 0.3 × 10²¹ V/m² that passed our other checks, our DFT code's and VASP's sizes differed by over a quarter at 3 of 36 sites of Pd and 12 of 55 of Pt.", "The gradients are those of the magnetic state, whose order, uneven filling of the orbitals or slight distortion can give a site a gradient or an asymmetry that the structure's symmetry forbids. Where it makes a site's atoms differ, the largest is given. An NQR line leaves out the hyperfine field of that order, which would split it."], "caution": "Some of these results are doubtful; see the notes after them.", "structure": {"cell": {"a": 4.574, "b": 6.593, "c": 13.553}, "sites": [["Ti", "4g", 0, 0.261, 0], ["Ti", "8l", 0, 0.2447, 0.3357], ["Nb", "2b", 0, 0.5, 0.5], ["Nb", "4i", 0, 0, 0.1608], ["Nb", "4j", 0.5, 0, 0.3258], ["Pd", "2c", 0.5, 0.5, 0]], "relaxed_in": "r²SCAN", "starting_structure": "a calculated one from the Alexandria database"}, "values": {"sites": {"Ti1": {"Vzz_1e21_V_per_m2": 0.94, "asymmetry": 0.48, "isotope": "49Ti", "quadrupole_coupling_size_MHz": 5.6, "highest_NQR_line_MHz": 1.17}, "Ti2": {"Vzz_1e21_V_per_m2": 0.5, "asymmetry": 0.88, "isotope": "49Ti", "quadrupole_coupling_size_MHz": 2.99, "highest_NQR_line_MHz": 0.587}, "Nb1": {"Vzz_1e21_V_per_m2": -7.67, "asymmetry": 0.57, "Vzz_axis": "along a", "isotope": "93Nb", "quadrupole_coupling_size_MHz": 59.4, "highest_NQR_line_MHz": 9.63}, "Nb2": {"Vzz_1e21_V_per_m2": 1.79, "asymmetry": 0.85, "Vzz_axis": "along c", "isotope": "93Nb", "quadrupole_coupling_size_MHz": 13.8, "highest_NQR_line_MHz": 2.17}, "Nb3": {"Vzz_1e21_V_per_m2": -3.75, "asymmetry": 0.02, "Vzz_axis": "along b", "isotope": "93Nb", "quadrupole_coupling_size_MHz": 29.0, "highest_NQR_line_MHz": 4.83}, "Pd": {"Vzz_1e21_V_per_m2": -0.42, "asymmetry": 0.5, "isotope": "105Pd", "quadrupole_coupling_size_MHz": 6.65, "highest_NQR_line_MHz": 1.91}}}, "ground_state": {"method": "r²SCAN", "program": "our DFT code", "energy_above_hull_meV_per_atom": 73, "magnetic_order": "antiferromagnetic", "kind_of_order_is_decided_in_this_method": false}, "repeats": [{"of": "a calculation of field gradients", "report": ["Electric field gradients at Nb, by VASP in r²SCAN, for the crystal at rest. Vzz is the tensor's principal value of largest size, in 10²¹ V/m², and η its asymmetry. C_Q is the size of eQVzz/h, for ⁹³Nb, which has spin 9/2 and Q = −320 mb. Every atom is held where it was in our DFT code's calculation of the field gradients.", "Nb1: Vzz = −7.97 along a and η = 0.55, so ⁹³Nb has C_Q = 61.7 MHz and its highest NQR line at 10.0 MHz.", "Nb2: Vzz = +1.87 along c and η = 0.95, so ⁹³Nb has C_Q = 14.4 MHz and its highest NQR line at 2.22 MHz. A coarser mesh of k-points changes it by 8%.", "Nb3: Vzz = −3.80 along b and η = 0.02, so ⁹³Nb has C_Q = 29.4 MHz and its highest NQR line at 4.89 MHz.", "Of these sites Nb1 counts, since its gradient is the largest.", "Vzz at other sites: Ti1 +0.97, Ti2 +0.52, Pd −0.48. Vzz at Pd is unsure, since it changes much with the k-points.", "In our tests in r²SCAN, gradients of over 10²¹ V/m² differed between the two codes by 2.5% in the median, and by 14% or more at one site in ten.", "The number of sites follows from the structure, which the repeat holds, so it isn't checked."]}], "notes_on_the_results": {"notes": ["By Löwdin's projections, Nb1's d orbitals hold 4.60 electrons, and dxy + dx²−y² − (dxz + dyz)/2 − dz² is +0.05, with z along the axis of Vzz; Nb2's d orbitals hold 4.50 electrons, and dxy + dx²−y² − (dxz + dyz)/2 − dz² is +0.01, with z along the axis of Vzz; Nb3's d orbitals hold 4.65 electrons, and dxy + dx²−y² − (dxz + dyz)/2 − dz² is −0.02, with z along the axis of Vzz. These counts move charge from anions to cations, so they compare only between sites with like neighbours, and to about 0.03 electron. A positive imbalance makes Vzz more positive, but uneven p orbitals, which aren't counted, often outweigh it.", "At Ti1, Ti2 and Pd, a coarser mesh of k-points may change the gradient by up to a quarter, or by 0.04 × 10²¹ V/m² where it is small.", "Where the asymmetry is near 1, Vzz's sign and axis say little.", "The remaining notes are on the crystal's structure and ground state.", "The magnetic order is undecided, since the lowest states are too close to rank with confidence. DFT often gives a metal weak moments that the real one lacks, so this one's may not be real."]}, "run_times": {"this_property": ["Our DFT code, r²SCAN single point with electric field gradients, 2 runs (12 atoms, spin-polarised): 74 s (432 k-points) and 3.5 min (960 k-points) on 16 vCPUs (AMD EPYC).", "Our DFT code, r²SCAN single point (12 atoms, 432 k-points, spin-polarised): 1.8 min on 16 vCPUs (AMD EPYC).", "Together these used 1.7 vCPU-hours."]}}